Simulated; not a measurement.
{"formula": "BaCo8P4", "space_group": "I4/m", "property": "relaxed structure and formation energy", "method": {"name": "r²SCAN", "program": "dft", "known_error": "On magnetic metals in our tests, it missed measured formation enthalpies by 0.08 eV per atom and volumes by 2% on average. Its competing phases and elements may have used any of our builds. Put on one zero, their energies agreed within 0.13 meV per atom in nine of ten, but about one magnetic run in fifty ended in another state."}, "notes": ["A learned potential took the relaxation's first steps, and DFT finished it. No distortion of lower symmetry was looked for, except any that an order of spins or orbitals brings, so the crystal may be unstable against one.", "The hull is built from a list of measured and predicted phases of these elements, in the same method. Most of those were relaxed by a learned potential and then loosely by DFT, which in a few left the potential's cell as it was.", "In our tests the cohesive energies of 22 transition metals missed by 0.4 eV per atom on average, and a compound carries its elements' errors in proportion.", "The states at the Fermi level are averaged over about 0.1 eV.", "A label such as Co1 counts that element's sites, in the structure's order.", "The formation energy is relative to bcc Ba, ferromagnetic fcc Co (lower in r²SCAN than its usual form) and black P (measured enthalpies usually start from red P or else from white P, which lies higher).", "Our list of phases has no other structure of this formula, so none was compared.", "r²SCAN puts the magnetic metals Cr, Fe and Co too low in energy beside many of their compounds, so one that has been made can seem unstable, most of all where that element is among its competing phases. In our tests, the formation energies of CoSb, Co₂P, Zr₂Co, HfCo₂, FeGe, FeSi and Cr₃Si lay about 0.1 to 0.2 eV per atom above measured ones, but those of Pt's alloys with Cr or Fe (CrPt₃, FePt, FePt₃ and Fe₃Pt) lay about as far below.", "r²SCAN can give a metal moments that are too large, or that the real one lacks, and can choose the wrong order."], "caution": "Some of these results are doubtful; see the notes after them.", "values": {"formation_energy_eV_per_atom": -0.463, "energy_above_hull_meV_per_atom": 78, "cohesive_energy_eV_per_atom": 4.57, "band_gap_eV": 0.0, "states_at_fermi_level_per_eV_per_atom": 0.63, "unenhanced_sommerfeld_coefficient_mJ_per_K2_per_mol_of_atoms": 1.49, "density_g_per_cm3": 7.08, "volume_Å3_per_atom": 13.22, "magnetic_order": "antiferromagnetic", "kind_of_order_is_decided_in_this_method": false, "net_moment_μB_per_formula_unit": 0.0, "dimensions_of_bonding": 3, "is_polar": false, "nearest_neighbours_Å": {"Co–P": 2.14, "Ba–P": 3.29}, "neighbours": {"Ba": "8 P at 3.29 Å [BaP₈ cube]", "Co1": "3 P (1 at 2.17 and 2 at 2.26 Å) and 8 Co at 2.41 to 2.53 Å", "Co2": "4 P (1 at 2.14, 1 at 2.30 and 2 at 2.45 Å) and 5 Co (1 at 2.41, 2 at 2.53 and 2 at 2.60 Å) [CoP₄ tetrahedron, uneven bonds, angles 95 to 123°]", "P": "7 Co at 2.14 to 2.45 Å and 2 Ba at 3.29 Å"}, "shortest_distances_of_other_pairs_Å": {"Ba–Co": 3.51, "Ba–Ba": 3.61}, "lowest_mixture_of_other_formulas": [{"formula": "Co2P", "space_group": "Fm-3m", "share_of_atoms": 0.462, "formation_energy_eV_per_atom": -0.455, "structure_is_by_analogy": true}, {"formula": "BaCo2P2", "space_group": "I4/mmm", "share_of_atoms": 0.385, "formation_energy_eV_per_atom": -0.859, "structure_is_by_analogy": true}, {"formula": "Co", "share_of_atoms": 0.154}], "energy_above_that_mixture_meV_per_atom": 78}, "structure": {"cell": {"a": 9.766, "c": 3.605}, "sites": [["Ba", "2a", 0, 0, 0], ["Co", "8h", 0.0109, 0.3765, 0], ["Co", "8h", 0.2337, 0.6556, 0], ["P", "8h", 0.2291, 0.4203, 0]], "relaxed_in": "r²SCAN", "before_relaxation": {"source": "a calculated one from the Open Quantum Materials Database", "space_group": "I4/m", "cell": {"a": 9.771, "c": 3.609}, "sites": [["Ba", "2a", 0, 0, 0], ["Co", "8h", 0.0106, 0.3734, 0], ["Co", "8h", 0.2349, 0.6571, 0], ["P", "8h", 0.2283, 0.4217, 0]]}}, "notes_on_the_results": {"notes": ["Through its 8 P, Ba shares faces with 2 Ba, edges with 16 Co, and corners with 24 Co. Through its 3 P, Co1 shares edges with 1 Ba and 3 Co, and corners with 4 Ba and 12 Co (Co–P–Co 68 to 134°). Through its 4 P, Co2 shares edges with 3 Ba and 5 Co, and corners with 2 Ba and 14 Co (Co–P–Co 95 to 147°).", "The Co₂P in the mixture lies 50 meV per atom below a measured form, which is in space group Pnma (COD 9009202).", "The relaxed crystal is itself among the listed phases, one from OQMD.", "The magnetic order is undecided, since the lowest states are too close to rank with confidence."]}, "run_times": {"relaxation_and_ground_state": ["The learned potential PET-OMat, first guess at the structure, which DFT may not use (13 atoms): 11 s on 4 vCPUs (AMD EPYC).", "r²SCAN single point (13 atoms, 81 k-points, spin-polarised): 3.8 min on 4 vCPUs (AMD EPYC).", "r²SCAN single point, 10 runs (13 atoms, 324 k-points, spin-polarised, light settings): 60 s to 5.2 min each on 16 vCPUs (AMD EPYC), summing to 39 min.", "r²SCAN relaxation, 2 runs (spin-polarised, 6 steps): 25 s (26 atoms, 108 k-points) and 28 s (13 atoms, 320 k-points) on 16 vCPUs (AMD EPYC).", "r²SCAN single point (13 atoms, 324 k-points, light settings): 15 s on 4 vCPUs (AMD EPYC).", "r²SCAN single point, 37 runs (spin-polarised): from 9 s (13 atoms, 324 k-points, light settings) to 95 s (26 atoms, 160 k-points, light settings) on 16 vCPUs (AMD EPYC), summing to 22 min.", "r²SCAN single point with band energies (26 atoms, 324 k-points, bands at 103 k-points, spin-polarised): 54 s on 16 vCPUs (AMD EPYC).", "Together these used 17 vCPU-hours."]}}